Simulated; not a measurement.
{"formula": "SrPdF4", "space_group": "I4/mcm", "property": "shifts of the vibrations at Γ with pressure", "method": {"name": "harmonic modes at Γ, from force constants by perturbation theory in r²SCAN, in cells with 2% less and more volume, with the shape and atoms relaxed", "program": "The DFT code, with our own scripts for the modes and their slopes", "known_error": "In our tests on 14 insulators without moments, half of 62 measured slopes, all under 10 cm⁻¹ per GPa, were met within 0.4, and nine in ten within 1.1."}, "notes": ["A Grüneisen parameter is −d ln ν/d ln V, and a slope is that times the frequency over the bulk modulus, both at zero pressure and 0 K.", "In our tests, two codes' Grüneisen parameters differed by up to 0.15 for lines above 170 cm⁻¹, and mostly by up to 0.4 for those from 90 to 150, and none under 90 was compared. For a line near 90 cm⁻¹ that pressure softens fast, they were −5.9 and −4.4.", "Polar modes are taken at their transverse frequencies.", "The remaining notes are on the crystal's structure and ground state.", "In our tests on compounds of Rh, Ir, Pd, Pt or Au with oxygen or a halogen, the gap in r²SCAN was typically 30 to 50% narrower than HSE06's, which may itself be too wide."], "structure": {"cell": {"a": 5.826, "c": 10.68}, "sites": [["Sr", "4a", 0, 0, 0.25], ["Pd", "4d", 0, 0.5, 0], ["F", "16l", 0.1699, 0.6699, 0.1318]], "relaxed_in": "r²SCAN", "starting_structure": "a calculated one from the Materials Project"}, "values": {"highest_mode_slope_cm-1_per_GPa": 6.3, "highest_mode_gruneisen_parameter": 0.9, "least_gruneisen_parameter_of_modes_from_50_cm-1": -1.3, "modes": [{"frequency_cm-1": 91, "symmetry": "A2g", "allowed_in": "neither Raman nor infrared", "gruneisen_parameter": -1.3, "slope_cm-1_per_GPa": -1.6, "kinetic_energy_and_motion": "Sr 86%"}, {"frequency_cm-1": 102, "symmetry": "B1u", "allowed_in": "neither Raman nor infrared", "gruneisen_parameter": 1.9, "slope_cm-1_per_GPa": 2.7, "kinetic_energy_and_motion": "Pd 64%, F 36%; shifts PdF₄ groups"}, {"frequency_cm-1": 107, "symmetry": "Eu", "allowed_in": "infrared", "gruneisen_parameter": 1.2, "slope_cm-1_per_GPa": 1.7, "kinetic_energy_and_motion": "Pd 63%, F 29%; shifts PdF₄ groups"}, {"frequency_cm-1": 108, "symmetry": "Eg", "allowed_in": "Raman", "gruneisen_parameter": -1.0, "slope_cm-1_per_GPa": -1.5, "kinetic_energy_and_motion": "F 94%; turns PdF₄ groups"}, {"frequency_cm-1": 141, "symmetry": "Eu", "allowed_in": "infrared", "gruneisen_parameter": 1.3, "slope_cm-1_per_GPa": 2.5, "kinetic_energy_and_motion": "Sr 49%, Pd 49%"}, {"frequency_cm-1": 168, "symmetry": "A2u", "allowed_in": "infrared", "gruneisen_parameter": 2.1, "slope_cm-1_per_GPa": 4.8, "kinetic_energy_and_motion": "Sr 67%, Pd 17%, F 16%"}, {"frequency_cm-1": 170, "symmetry": "Eg", "allowed_in": "Raman", "gruneisen_parameter": 2.09, "slope_cm-1_per_GPa": 4.9, "kinetic_energy_and_motion": "Sr 89%"}, {"frequency_cm-1": 197, "symmetry": "B1g", "allowed_in": "Raman", "gruneisen_parameter": 2.92, "slope_cm-1_per_GPa": 7.9, "kinetic_energy_and_motion": "F 100%; turns PdF₄ groups"}, {"frequency_cm-1": 203, "symmetry": "B2g", "allowed_in": "Raman", "gruneisen_parameter": 0.13, "slope_cm-1_per_GPa": 0.4, "kinetic_energy_and_motion": "F 100%; bends PdF₄ groups"}, {"frequency_cm-1": 218, "symmetry": "A2u", "allowed_in": "infrared", "gruneisen_parameter": -0.16, "slope_cm-1_per_GPa": -0.5, "kinetic_energy_and_motion": "F 86%; bends PdF₄ groups"}, {"frequency_cm-1": 219, "symmetry": "Eg", "allowed_in": "Raman", "gruneisen_parameter": 2.78, "slope_cm-1_per_GPa": 8.4, "kinetic_energy_and_motion": "F 95%; turns PdF₄ groups"}, {"frequency_cm-1": 223, "symmetry": "A1g", "allowed_in": "Raman", "gruneisen_parameter": -0.04, "slope_cm-1_per_GPa": -0.1, "kinetic_energy_and_motion": "F 100%; bends PdF₄ groups"}, {"frequency_cm-1": 228, "symmetry": "Eu", "allowed_in": "infrared", "gruneisen_parameter": 0.35, "slope_cm-1_per_GPa": 1.1, "kinetic_energy_and_motion": "F 87%; bends PdF₄ groups"}, {"frequency_cm-1": 238, "symmetry": "A2g", "allowed_in": "neither Raman nor infrared", "gruneisen_parameter": 3.02, "slope_cm-1_per_GPa": 9.9, "kinetic_energy_and_motion": "F 86%; turns PdF₄ groups"}, {"frequency_cm-1": 245, "symmetry": "B2u", "allowed_in": "neither Raman nor infrared", "gruneisen_parameter": 2.03, "slope_cm-1_per_GPa": 6.8, "kinetic_energy_and_motion": "F 100%; bends PdF₄ groups"}, {"frequency_cm-1": 256, "symmetry": "B1u", "allowed_in": "neither Raman nor infrared", "gruneisen_parameter": 0.07, "slope_cm-1_per_GPa": 0.3, "kinetic_energy_and_motion": "F 92%; bends PdF₄ groups"}, {"frequency_cm-1": 288, "symmetry": "Eu", "allowed_in": "infrared", "gruneisen_parameter": 1.73, "slope_cm-1_per_GPa": 6.9, "kinetic_energy_and_motion": "F 82%; bends PdF₄ groups"}, {"frequency_cm-1": 315, "symmetry": "A1u", "allowed_in": "neither Raman nor infrared", "gruneisen_parameter": 1.62, "slope_cm-1_per_GPa": 7.0, "kinetic_energy_and_motion": "F 100%; bends PdF₄ groups"}, {"frequency_cm-1": 437, "symmetry": "Eg", "allowed_in": "Raman", "gruneisen_parameter": 1.06, "slope_cm-1_per_GPa": 6.3, "kinetic_energy_and_motion": "F 100%; stretches Pd–F antisymmetrically"}, {"frequency_cm-1": 477, "symmetry": "A2u", "allowed_in": "infrared", "gruneisen_parameter": 0.98, "slope_cm-1_per_GPa": 6.4, "kinetic_energy_and_motion": "F 70%, Pd 30%; stretches Pd–F antisymmetrically"}, {"frequency_cm-1": 478, "symmetry": "B1u", "allowed_in": "neither Raman nor infrared", "gruneisen_parameter": 1.01, "slope_cm-1_per_GPa": 6.6, "kinetic_energy_and_motion": "F 72%, Pd 28%; stretches Pd–F antisymmetrically"}, {"frequency_cm-1": 480, "symmetry": "Eu", "allowed_in": "infrared", "gruneisen_parameter": 0.98, "slope_cm-1_per_GPa": 6.5, "kinetic_energy_and_motion": "F 72%, Pd 28%; stretches Pd–F antisymmetrically"}, {"frequency_cm-1": 509, "symmetry": "A1g", "allowed_in": "Raman", "gruneisen_parameter": 0.9, "slope_cm-1_per_GPa": 6.3, "kinetic_energy_and_motion": "F 100%; stretches Pd–F symmetrically"}, {"frequency_cm-1": 510, "symmetry": "B2g", "allowed_in": "Raman", "gruneisen_parameter": 0.9, "slope_cm-1_per_GPa": 6.3, "kinetic_energy_and_motion": "F 100%; stretches Pd–F symmetrically"}], "bulk_modulus_GPa": 73, "percent_change_of_axes_for_1_percent_of_volume": {"a": 0.39, "c": 0.22}}, "ground_state": {"method": "r²SCAN", "program": "dft", "energy_above_hull_meV_per_atom": 0, "magnetic_order": "none"}, "notes_on_the_results": {"notes": ["A separate calculation of its harmonic spectrum, by frozen waves, found no imaginary mode at its own wavevectors."]}, "run_times": {"this_property": ["r²SCAN relaxation in a fixed cell, 5 runs (12 atoms, 200 k-points): from 6 s to 9 s (both of those: 1 step) on 16 vCPUs (AMD EPYC), summing to 38 s.", "r²SCAN DFPT Γ-point phonons with their ground state, 3 runs (12 atoms, 75 k-points): 22 to 27 s each on 16 vCPUs (Intel Xeon), summing to 75 s.", "Together these used 30 vCPU-minutes."]}}